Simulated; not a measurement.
{"step": "(CH3)3CNH2* → CH3C(CH2)(CH3)NH2* + H*", "covered_by": "Cl*, 6 in the cell, or 6.0 a nm²", "face": "Rh(111)", "about": "Part of a network of reactions for the thermal atomic layer deposition of Rh on itself. The slab was cut from the crystal at rev-vdW-DF2's lattice (a = 3.811 Å), and is 6.6 Å thick, with its lowest 50% of atoms held. In rev-vdW-DF2's tests of this slab with Cl, CO and an adatom, a finer k-mesh than the energies' moved an energy of adsorption by up to 0.01 eV (0.6%), a wider cell (where the site was the same) by 0.04 eV (2.1%), and more held layers by 0.06 eV (3.0%), where the percentages are of those energies' mean size. The clean slab has no moment in rev-vdW-DF2, but r²SCAN+rVV10 has a magnetic state that is 3 meV an atom lower, which isn't used.", "method": "Plane-wave PAW DFT in our DFT code. rev-vdW-DF2 made the structures and vibrations, from starts that learned potentials proposed, and r²SCAN+rVV10, optB88-vdW and RPBE are single points on those structures. optB88-vdW is close kin to rev-vdW-DF2, so their agreement shows little. RPBE has no dispersion, so it binds large fragments too weakly, to the slab and to each other. A star marks what is adsorbed. Energies are electronic, with no zero-point energy unless they say so. PET-MAD ran with D3 dispersion. The slab is Rh64, with its lowest 32 atoms held, in a cell of 1.01 nm² by 25 Å, with a dipole correction. Its k-mesh is 2×2 shifted for structures and 3×3 shifted for energies, which are extrapolated from a Gaussian smearing of 0.2 eV. Each energy had a search for lower electronic states. rev-vdW-DF2's also tested for a magnet, and the other methods have spin only where it found one. In a bond or a structure the slab's atoms are marked (s) and the layer's (l), and z is from the slab's highest atom under the layer alone. Atoms count as bonded within 1.22 times the sum of their covalent radii plus 0.1 Å, and hollows of different stacking aren't told apart. Wavenumbers are with the slab held still, so by the reduced mass the stretch of a bond to one of its atoms is too low, by up to about half where that atom is much the lighter. The layer is held still too, so the stretch of a heavy atom's bond to one of its light atoms can be several times too low. The layer's copies are spectators, and whatever the equation names is added to them. Every structure has that same count, which stay whole on the slab but are arranged anew, and its energy is taken against the layer alone, as its own search arranged it, which needn't be the lowest way. What is added can squeeze the spectators into the rest of a small cell, which can cost more than on a wide face at this coverage. Only a metal atom that is added, bare or in a complex, may bond to spectators, and not if one of its ligands is their like. Any other bond to one counts as another species, and so as another step. Whether such a layer would form, or last at a process's temperature, isn't tested here. Each reactant and product is at its lowest found, in a cell of its own with the whole layer.", "the_layer_alone_in_rev-vdW-DF2": {"copies_by_their_bonds": {"Cl to 3 Rh": 4, "Cl to 2 Rh": 2}}, "search": "The learned potential PET-MAD began 18 scans and 40 guesses with the bonds half made, tried tops in 64 further arrangements of the spectators, and refined the lowest. DFT tried 3 of its lowest paths, and a lower one may exist. Moves between sites, of the spectators too, are taken to be faster than the step.", "known_errors": ["Against 15 barriers of small molecules on Ru, Rh, Ir and NiAl, derived from measurements (three are those of functionals that match molecular beams, one of them RPBE), the mean absolute error was 0.41 eV (46% of the mean size) in rev-vdW-DF2, 0.50 (55%) in r²SCAN+rVV10, 0.35 (39%) in optB88-vdW and 0.16 (18%) in RPBE. On average rev-vdW-DF2 put the 7 from the gas 0.56 eV (77%) too low, the 5 splittings on the surface 0.29 eV (31%) too low and the 3 recombinations 0.28 eV (22%) too high. In rev-vdW-DF2, 29 differences between them of over 0.2 eV (0.87 on average) were 58% off, and 86% had the right sign. So rev-vdW-DF2 missed our pass mark (0.2 eV and 25%, with differences under 50% off and 85% right in sign). RPBE met it. Trends between faces are barely tested. No measured case had a halogen, a precursor or a large ligand, or was on Mo or a silicide.", "That check is of clean faces. Among spectators only two values were checked, water's binding among O on Ru and CO's barrier to burning among O on Rh (with 0.44 of a layer, against the measured 0.5), and the mean absolute error was 0.18 eV (20% of the mean size) in rev-vdW-DF2, 0.33 (37%) in r²SCAN+rVV10, 0.18 (21%) in optB88-vdW and 0.27 (30%) in RPBE. These are too few for a pass.", "A lower arrangement may exist. A fragment that is no step's reactant has seldom had such a start.", "Of 161 random states and tops on covered faces, a search twice as long from another seed found one lower by over 0.1 eV for 29 (18%), by 1.12 eV at most, and only a higher one for 25. It found one for 1 of the 2 that had none.", "In 14 random cases with no spin in the narrower cells, VASP's r²SCAN+rVV10 gave the saddles' heights over their two ends within 0.008 eV of this program's on average (1.0% of their mean size), and 0.04 eV at worst."], "outcome": "The top is a saddle that was converged on DFT's forces, with a negative curvature along its mode. DFT relaxations from its two sides gave the structures before and after it. Those could stop at 0.05 eV/Å, so either may be a shelf and no true minimum.", "top_above_the_reactants_eV": {"covered": {"rev-vdW-DF2": 0.81, "r²SCAN+rVV10": 0.82, "optB88-vdW": 0.88, "RPBE": 1.2, "range": "0.39 eV, 42% of their mean size (0.07 eV without RPBE)"}, "clean": {"rev-vdW-DF2": 0.64, "r²SCAN+rVV10": 0.6, "optB88-vdW": 0.75, "RPBE": 0.92}}, "top_above_the_free_molecule_eV": {"covered": {"rev-vdW-DF2": -0.42, "r²SCAN+rVV10": -0.65, "optB88-vdW": -0.51, "RPBE": 1.28, "range": "1.93 eV, 270% of their mean size (0.23 eV without RPBE)", "signs": "differ, but only by RPBE's"}, "clean": {"rev-vdW-DF2": -0.8, "r²SCAN+rVV10": -1.06, "optB88-vdW": -0.75, "RPBE": 0.6}}, "rise_of_the_top_from_the_clean_face_eV": {"rev-vdW-DF2": 0.38, "r²SCAN+rVV10": 0.42, "optB88-vdW": 0.24, "RPBE": 0.67, "range": "0.43 eV, 101% of their mean size (0.18 eV without RPBE)", "signs": "agree"}, "rates": {"about": "By transition-state theory, at kT/h over the highest in free energy of the top and the two sides, with no tunnelling, diffusion or count of equivalent paths. Where two fragments meet, a constant is per site, and is to be multiplied by both coverages. The adsorbate's atoms vibrate harmonically on a rigid slab, with imaginary modes and those under 50 cm⁻¹ raised to that, which understates the entropy of what is loosely bound. They leave out the layer's own vibrations and the entropy of its arrangements. The products apart have no energy here, so no rise to them is counted.", "°C": [200, 300, 400], "forward": {"rev-vdW-DF2_zero_point_change_to_the_top_eV": -0.19, "rev-vdW-DF2_prefactor_over_the_top_at_300_°C_per_s": "2.3e+12", "log10_rate_constant_per_s": {"rev-vdW-DF2": [5.7, 6.9, 7.7], "r²SCAN+rVV10": [5.5, 6.8, 7.6], "optB88-vdW": [4.9, 6.3, 7.2], "RPBE": [1.5, 3.4, 4.8], "range": [4.2, 3.5, 2.9], "range_without_RPBE": [0.8, 0.6, 0.5]}}, "from_the_gas": {"about": "Of an ideal gas that is trapped at every collision, and then either leaves or takes this step, on 15 sites a nm². It assumes a free way to where the path begins, which may be a ready hole in the layer, so the real chance may be orders of magnitude lower.", "collisions_per_site_and_s_at_10_Pa": [9400.0, 8600.0, 7900.0], "log10_chance_per_collision_if_the_way_in_is_free": {"rev-vdW-DF2": [-0.5, -1.2, -1.7], "r²SCAN+rVV10": [0.0, -0.1, -0.3], "optB88-vdW": [-0.1, -0.5, -1.1], "RPBE": [-18.4, -16.1, -14.4], "range": [18.4, 16.0, 14.1], "range_without_RPBE": [0.5, 1.1, 1.4]}}}, "in_rev-vdW-DF2": {"apart": {"(CH3)3CNH2*": "N to 1 Rh", "H*": "H to 3 Rh"}, "along_the_path": {"before": {"eV_against_the_top_on_the_structures_mesh": -0.57, "parting_C10–H13_Å": 1.11, "bonded": "N to 1 Rh"}, "top": {"eV_against_the_top_on_the_structures_mesh": 0.0, "parting_C10–H13_Å": 1.56, "bonded": "C to 1 Rh; H to 1 Rh; N to 1 Rh"}, "after": {"eV_against_the_top_on_the_structures_mesh": -0.37, "parting_C10–H13_Å": 2.35, "bonded": "C to 1 Rh; H to 3 Rh; N to 1 Rh"}}, "at_the_top": {"bonds_to_the_slab_Å": {"C10–Rh(s)": [2.21], "H13–Rh(s)": [1.64], "N14–Rh(s)": [2.14]}, "own_bonds_Å": {"C1–C5": 1.54, "C5–C6": 1.53, "C5–C10": 1.53, "C5–N14": 1.51}, "bader_charge_e": 0.23, "bader_charges_e": {"C1": 0.01, "C5": 0.32, "C6": 0.01, "C10": -0.14, "N14": -0.95}, "work_function_eV": {"the_layer_alone": 5.45, "with_it": 4.79}, "wavenumbers_cm-1": "901i 70 112 137 153 219 234 249 291 370 381 414 422 524 577 644 738 766 876 899 929 978 1026 1078 1102 1122 1173 1216 1308 1349 1366 1387 1391 1420 1440 1448 1549 1806 2807 2936 2949 2982 2993 3006 3016 3034 3189 3338", "to_the_nearest_spectators_Å": ["H15–Cl(l) 2.29", "H11–Cl(l) 2.79", "H13–Cl(l) 2.87"], "structure_Å": "C1 0.00 0.00 4.35; H2 0.20 -0.94 4.89; H3 -0.68 0.61 4.96; H4 0.94 0.56 4.23; C5 -0.64 -0.29 2.98; C6 -1.94 -1.05 3.18; H7 -2.69 -0.39 3.65; H8 -2.38 -1.40 2.22; H9 -1.80 -1.95 3.80; C10 -0.86 1.04 2.27; H11 0.05 1.65 2.25; H12 -1.63 1.63 2.80; H13 -2.01 0.72 1.27; N14 0.34 -1.15 2.20; H15 0.24 -2.13 2.51; H16 1.30 -0.84 2.42; Rh(s) -0.95 1.03 0.06; Rh(s) 0.36 -1.30 0.06; Cl(l) -0.82 -4.14 2.28; Cl(l) 2.82 1.81 1.93; Cl(l) -4.46 2.02 2.00"}}, "doubts": ["The barrier to getting through the layer from the gas has no estimate here, and may be what limits this step."], "run_times": ["a search for a fragment's layers with the learned potential PET-MAD (80 atoms): 1,320 s on 16 vCPUs (AMD EPYC).", "anneals by molecular dynamics, and relaxations with a learned potential, and not DFT (70 atoms): 82 s on one shared H100.", "relaxations with a learned potential, and not DFT (70 atoms): 1 s on one shared H100.", "rev-vdW-DF2 relaxation of a slab in our DFT code, 4 runs (70 atoms): 43 to 54 s each on 16 vCPUs (AMD EPYC).", "rev-vdW-DF2 single point on a slab in our DFT code, with a search for lower electronic states, 4 runs (70 to 86 atoms): 23 to 484 s each on 16 vCPUs (AMD EPYC, Intel Xeon).", "a search for a fragment's poses with the learned potential PET-MAD (80 atoms): 501 s on 16 vCPUs (AMD EPYC).", "a search for a step's saddles with the learned potential PET-MAD, 2 runs (80 to 86 atoms): 735 to 1,353 s each on 16 vCPUs (AMD EPYC).", "a search for a fragment's poses among spectators with the learned potential PET-MAD (86 atoms): 536 s on 16 vCPUs (Intel Xeon).", "rev-vdW-DF2 search for a saddle and its ends in our DFT code, with the learned potential PET-MAD choosing the steps (86 atoms): 846 s on 16 vCPUs (AMD EPYC).", "r²SCAN+rVV10 single point on a slab in our DFT code, with a search for lower electronic states, 2 runs (70 to 86 atoms): 138 to 597 s each on 16 vCPUs (AMD EPYC, Intel Xeon).", "optB88-vdW single point on a slab in our DFT code, with a search for lower electronic states, 2 runs (70 to 86 atoms): 42 to 192 s each on 16 vCPUs (AMD EPYC, Intel Xeon).", "RPBE single point on a slab in our DFT code, with a search for lower electronic states, 2 runs (70 to 86 atoms): 34 to 49 s each on 16 vCPUs (AMD EPYC).", "rev-vdW-DF2 force constants of an adsorbate by finite differences in our DFT code, 3 runs (86 atoms): 437 to 811 s each on 16 vCPUs (AMD EPYC, Intel Xeon)."]}